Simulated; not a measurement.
{"material": "Al0.75Sc0.25N with Si on 6.25% of the cation sites and compensating vacancies on 2.08% of the cation sites, as a (0001) film at -1% biaxial strain", "wanted": "its permittivity, stiffness and piezoelectric constants", "series": ["Al0.75Sc0.25N with 3 X on cation sites and 1 cation vacancy, in a cell of 48 formula units, as a film at -1% strain: the element X changes", "Al0.75Sc0.25N with 3 Si on cation sites and 1 cation vacancy, in a cell of 48 formula units, as a film: the strain changes"], "method": "Plane-wave PAW DFT in our DFT code, at 0 K, in a neutral periodic cell of 48 formula units, Al32Sc12Si3N48, with a smooth cutoff centred at 570 eV (510 in HSE06). Structures were searched with the learned potential PET-MAD, and relaxed on the forces of r²SCAN+rVV10. The cations are in one fixed quasi-random arrangement. Vacancies and guest anions are on the lowest sites that a search of the stress-free phase found. The film is a bulk cell with no surfaces, whose plane is held at this strain from the same composition's stress-free wurtzite phase (positive is tensile). Its height is free. Values in r²SCAN, PBEsol and LDA are each relaxed again in that functional, on its own lattice. Gaps are between the last filled and the first empty level on four k-points that include Γ, after a search for lower electronic states, and HSE06's are on the r²SCAN+rVV10 structures. Optical permittivities and Born charges are by perturbation theory, on k-points that our DFT code refines. The ions' harmonic response, the stiffness and the Berry phases are by finite differences on the k-point (¼, ¼, ¼).", "definitions": "Permittivities are relative and at fixed strain, stiffnesses are at fixed field, and piezoelectric constants are the proper ones. All are those of one domain, with no part from moving walls, hopping defects or a change of phase. Axis 3 is c, from a cation to the anion that it bonds along c, and the tensors are averaged about it. d33f = e33/C33 and e31f = e31 − e33·C13/C33 are a clamped film's, kt² = e33²/(e33² + ε₀·ε33·C33), and the sound speed is the longitudinal one at open circuit. Stiffnesses are the slopes of the stress in the strained state, and C13 is that of σ3. The effective polar frequency is that at which one vibration with all the Born charges' strength would give the ions' part of the permittivity. The shifts are means along axis 3, for a field or a strain along it, and linearity is tested only there. Coordinations are Hoppe's effective ones.", "known_errors": ["Mean errors of r²SCAN+rVV10 against measurements at room temperature, with marks that were set beforehand: undoped wurtzites' stiffness, 5% on 15 values (mark 10%); undoped wurtzites' piezoelectric constants, 17% on 6 values (mark 20%); undoped wurtzites' static permittivity, 8% on 5 values (mark 15%); AlScN's stiffness, 5% on 14 values (mark 10%) and 8% on 6 changes with doping (mark 50%); AlScN's piezoelectric constants e, 10% on 11 values (mark 20%) and 22% on 2 changes with doping (mark 50%); AlScN's piezoelectric constants d, 13% on 7 values (mark 30%); d33 in wurtzite alloys other than AlScN, 57% on 4 values (mark 30%), which misses; their gain in d33, 37% on 6 changes with doping (mark 50%); AlN alloys' coupling, 36% on 7 values (mark 30%) and 65% on 2 changes with doping (mark 50%), which misses; AlN alloys' sound speed, 6% on 5 values (mark 7%) and 20% on 3 changes with doping (mark 50%); AlN alloys' static permittivity, 19% on 8 values (mark 20%); wurtzites' optical permittivity, 12% on 11 values (mark 10%) and 37% on 5 changes with doping (mark 50%), which misses.", "For AlN and its alloys alone, the sizes were off by these amounts: static permittivity −35 to +15% (9 values); constants e −13 to +24% (14 values); constants d −22 to +28% (9 values); coupling −4 to +94% (7 values); stiffness −16 to +14% (19 values); optical permittivity −6 to −3% (3 values).", "Most alloys' measured values are films' or resonators', and laboratories differ by up to about half, so that error may not all be the method's. Strained films, GaN's piezoelectric constants and hosts other than AlN, GaN and ZnO weren't checked against measurements.", "Against denser k-meshes, in three alloys, the semilocal permittivities, stiffnesses and e33 moved by 0.2% at most, and the shears' e by under 2%.", "In 8 polar cells VASP, along our DFT code's patterns of shifts, differed on average by 12.6% in the ions' part of ε33, 1.2% in e33 and 0.3% in C33.", "In 12 nitride alloys, the standard deviation between two or three quasi-random arrangements was 0 to 8% in e33, 1 to 12% in d33f and 0 to 5% in ε33."], "phases": {"wurtzite": {"static_permittivity_33": {"r²SCAN+rVV10": 11.85, "r²SCAN": 11.82, "PBEsol": 12.62, "LDA": 12.41}, "static_permittivity_11": {"r²SCAN+rVV10": 9.15, "r²SCAN": 9.18, "PBEsol": 9.71, "LDA": 9.53}, "optical_permittivity_33": {"r²SCAN+rVV10": 5.01, "r²SCAN": 4.99, "PBEsol": 5.47, "LDA": 5.41}, "optical_permittivity_11": {"r²SCAN+rVV10": 4.79, "r²SCAN": 4.77, "PBEsol": 5.2, "LDA": 5.15}, "e33_C_per_m2": {"r²SCAN+rVV10": 1.96, "r²SCAN": 1.87, "PBEsol": 2.04, "LDA": 2.16}, "e31_C_per_m2": {"r²SCAN+rVV10": -0.64, "r²SCAN": -0.61, "PBEsol": -0.64, "LDA": -0.67}, "e15_C_per_m2": {"r²SCAN+rVV10": -0.36, "r²SCAN": -0.34, "PBEsol": -0.37, "LDA": -0.38}, "d33f_pm_per_V": {"r²SCAN+rVV10": 7.39, "r²SCAN": 6.99, "PBEsol": 8.5, "LDA": 8.73}, "e31f_C_per_m2": {"r²SCAN+rVV10": -1.53, "r²SCAN": -1.44, "PBEsol": -1.65, "LDA": -1.77}, "thickness_coupling_kt2_percent": {"r²SCAN+rVV10": 12.1, "r²SCAN": 11.1, "PBEsol": 13.5, "LDA": 14.7}, "C33_GPa": {"r²SCAN+rVV10": 265, "r²SCAN": 267, "PBEsol": 241, "LDA": 248}, "C11_GPa": {"r²SCAN+rVV10": 335, "r²SCAN": 334, "PBEsol": 314, "LDA": 328}, "C12_GPa": {"r²SCAN+rVV10": 155, "r²SCAN": 152, "PBEsol": 150, "LDA": 159}, "C13_GPa": {"r²SCAN+rVV10": 121, "r²SCAN": 118, "PBEsol": 118, "LDA": 126}, "C44_GPa": {"r²SCAN+rVV10": 94, "r²SCAN": 95, "PBEsol": 87, "LDA": 91}, "sound_speed_along_c_km_per_s": {"r²SCAN+rVV10": 9.44, "r²SCAN": 9.44, "PBEsol": 9.08, "LDA": 9.16}, "gap_eV": {"r²SCAN+rVV10": 3.17, "r²SCAN": 3.19, "PBEsol": 2.75, "LDA": 2.73, "HSE06": 4.01}, "lattice_constants_A": {"r²SCAN+rVV10": [3.18, 5.04], "r²SCAN": [3.184, 5.052], "PBEsol": [3.186, 5.038], "LDA": [3.162, 4.992]}, "what_explains_them_in_r²SCAN+rVV10": {"c_over_a": 1.585, "mean_u": 0.3886, "least_and_most_buckling_of_a_column_A": [0.05, 0.73], "volume_per_cation_site_A3": 22.07, "density_g_per_cm3": 3.385, "by_element": {"Al": {"coordination": 3.9, "bond_A": 1.889, "bader_charge_e": 2.5, "born_charge_11_33_e": [2.62, 2.72], "shift_against_N_pm_per_MV_per_cm": 0.24, "shift_against_N_pm_per_percent_of_strain": 0.9}, "Sc": {"coordination": 4.0, "bond_A": 2.066, "bader_charge_e": 1.88, "born_charge_11_33_e": [3.01, 3.27], "shift_against_N_pm_per_MV_per_cm": 0.42, "shift_against_N_pm_per_percent_of_strain": 2.18}, "Si": {"coordination": 3.9, "bond_A": 1.767, "bader_charge_e": 3.14, "born_charge_11_33_e": [3.19, 3.38], "shift_against_N_pm_per_MV_per_cm": 0.21, "shift_against_N_pm_per_percent_of_strain": 0.34}, "N": {"coordination": 3.6, "bond_A": 1.904, "bader_charge_e": -2.33, "born_charge_11_33_e": [-2.7, -2.84]}}, "mean_stress_in_the_plane_GPa": -3.7, "vacancies'_and_guest_anions'_sites": [{"what": "cation vacancy", "bonded_sites": ["N", "N", "N", "N"], "nearest_dopant_A": 3.1}], "effective_polar_frequency_11_33_per_cm": [627, 526], "ions'_part_of_the_permittivity_33": {"linear": 6.84, "between fields of ±1 MV/cm": 6.83}, "with_the_ions_clamped": {"e33_C_per_m2": -0.56, "C33_GPa": 415}, "ions'_part_of_e33_C_per_m2": {"linear": 2.51, "between strains of ±0.5%": 2.52}}}}, "changes": {"from": "Al0.75Sc0.25N with Si on 6.25% of the cation sites and compensating vacancies on 2.08% of the cation sites, as a (0001) film at 0% biaxial strain", "the wurtzite phase's static permittivity along c": {"r²SCAN+rVV10": -0.43, "r²SCAN": -0.43, "PBEsol": -0.52, "LDA": -0.52, "methods_agree_on_the_sign": "yes"}, "the wurtzite phase's e33, in C/m²": {"r²SCAN+rVV10": -0.27, "r²SCAN": -0.27, "PBEsol": -0.32, "LDA": -0.32, "methods_agree_on_the_sign": "yes"}, "the wurtzite phase's d33 with its plane clamped, in pm/V": {"r²SCAN+rVV10": -1.86, "r²SCAN": -1.81, "PBEsol": -2.4, "LDA": -2.41, "methods_agree_on_the_sign": "yes"}, "the wurtzite phase's thickness coupling kt², in %": {"r²SCAN+rVV10": -3.9, "r²SCAN": -3.7, "PBEsol": -4.6, "LDA": -4.7, "methods_agree_on_the_sign": "yes"}, "the wurtzite phase's C33, in GPa": {"r²SCAN+rVV10": 24, "r²SCAN": 23, "PBEsol": 25, "LDA": 26, "methods_agree_on_the_sign": "yes"}}, "r²SCAN+rVV10_structure_of_the_wurtzite_phase": {"cell_A": [[9.541, 0.0, 0.0], [0.0, 11.017, 0.0], [0.0, 0.0, 10.079]], "fractional_positions": {"Al": "0.9991 0.0045 0.0010; 0.1610 0.2536 0.0039; 0.9980 0.1637 0.2517; 0.1613 0.4154 0.2467; 0.9932 0.0017 0.5045; 0.1543 0.2530 0.5002; 0.9951 0.1706 0.7533; 0.1585 0.4146 0.7538; 0.9989 0.5021 0.9997; 0.1539 0.9172 0.2599; 0.9956 0.4955 0.5003; 0.1582 0.7515 0.5034; 0.9906 0.6643 0.7489; 0.1589 0.9181 0.7477; 0.3304 0.1719 0.2611; 0.5086 0.2470 0.4985; 0.3356 0.5013 0.0107; 0.5027 0.7491 0.9951; 0.5082 0.9191 0.2583; 0.5113 0.7500 0.5061; 0.5065 0.9132 0.7463; 0.8338 0.2486 0.9991; 0.6689 0.1573 0.2575; 0.6757 0.9977 0.5045; 0.8330 0.2510 0.5036; 0.6720 0.1650 0.7505; 0.8386 0.7473 0.0014; 0.8408 0.9160 0.2561; 0.6791 0.5010 0.5103; 0.8337 0.7504 0.5013; 0.6800 0.6704 0.7516; 0.8398 0.9153 0.7506", "Sc": "0.1571 0.7512 0.9946; 0.3343 0.0038 0.0111; 0.5033 0.2634 0.0141; 0.3330 0.9944 0.4833; 0.3259 0.1618 0.7406; 0.5041 0.4144 0.7222; 0.3330 0.6714 0.2460; 0.3356 0.4917 0.4758; 0.3319 0.6674 0.7389; 0.6728 0.9990 0.9987; 0.8258 0.4117 0.2465; 0.6663 0.6633 0.2438", "Si": "0.9997 0.6673 0.2532; 0.8377 0.4191 0.7520; 0.6642 0.5063 0.9920", "N": "0.9995 0.0016 0.1910; 0.1599 0.2487 0.1933; 0.9939 0.1642 0.4421; 0.1437 0.4097 0.4323; 0.9964 0.0074 0.6926; 0.1452 0.2570 0.6872; 0.9974 0.1703 0.9416; 0.1622 0.4187 0.9448; 0.0038 0.5173 0.1889; 0.1427 0.7539 0.2035; 0.9968 0.6615 0.4332; 0.1434 0.9107 0.4447; 0.9905 0.4957 0.6949; 0.1441 0.7540 0.6927; 0.9846 0.6564 0.9329; 0.1573 0.9275 0.9351; 0.3271 0.9954 0.2273; 0.5019 0.2167 0.2039; 0.3281 0.1831 0.4517; 0.5217 0.4126 0.4969; 0.3328 0.9786 0.6916; 0.5111 0.2320 0.6882; 0.3230 0.1783 0.9451; 0.5096 0.4423 0.9369; 0.3181 0.4977 0.1962; 0.5043 0.7665 0.1794; 0.3345 0.6837 0.4593; 0.5219 0.9094 0.4443; 0.3116 0.4923 0.6854; 0.5218 0.7498 0.6921; 0.3397 0.6641 0.9512; 0.5012 0.9073 0.9320; 0.6760 0.9925 0.2046; 0.8327 0.2348 0.1853; 0.6748 0.1620 0.4477; 0.8333 0.4147 0.4510; 0.6756 0.9989 0.6963; 0.8330 0.2638 0.6971; 0.6770 0.1745 0.9337; 0.8277 0.4205 0.9333; 0.6744 0.5013 0.1582; 0.8552 0.7508 0.1929; 0.6723 0.6623 0.4509; 0.8365 0.9134 0.4448; 0.7001 0.5075 0.6996; 0.8374 0.7530 0.6888; 0.6731 0.6636 0.9434; 0.8495 0.9068 0.9387"}}, "run_times": ["one phase's search with PET-MAD, and its r²SCAN+rVV10 relaxations in our DFT code, 2 runs (95 atoms): 399 to 971 s each on 4 vCPUs (AMD EPYC).", "one phase's r²SCAN+rVV10 relaxations in our DFT code as a clamped film, with starts and steps from PET-MAD (95 atoms): 104 s on 8 vCPUs (AMD EPYC).", "r²SCAN+rVV10 relaxations and responses to fields and strains, for 1 phase, in our DFT code (95 atoms): 889 s on 16 vCPUs (AMD EPYC).", "the phases relaxed again in r²SCAN, in our DFT code, with steps from PET-MAD (95 atoms): 61 s on 8 vCPUs (AMD EPYC).", "r²SCAN relaxations and responses to fields and strains, for 1 phase, in our DFT code (95 atoms): 560 s on 16 vCPUs (AMD EPYC).", "the phases relaxed again in PBEsol, in our DFT code, with steps from PET-MAD (95 atoms): 64 s on 8 vCPUs (Intel Xeon).", "PBEsol relaxations and responses to fields and strains, for 1 phase, in our DFT code (95 atoms): 744 s on 16 vCPUs (Intel Xeon).", "the phases relaxed again in LDA, in our DFT code, with steps from PET-MAD (95 atoms): 64 s on 8 vCPUs (Intel Xeon).", "LDA relaxations and responses to fields and strains, for 1 phase, in our DFT code (95 atoms): 318 s on 16 vCPUs (Intel Xeon).", "HSE06 single points in our DFT code, with a search for lower electronic states (95 atoms): 216 s on 16 vCPUs (Intel Xeon)."]}